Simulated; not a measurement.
{"formula": "Cs2CuNbS4", "space_group": "Fddd", "property": "refractive index and optical absorption", "method": {"name": "r²SCAN+rVV10 by independent particles, moved to HSE06's gap, without excitons, local fields, phonons or spin–orbit coupling", "program": "dft", "known_error": "In our tests on 54 crystals with direct gaps over 1.2 eV, it missed the refractive index measured below the gap by 3% on average, while Abbe numbers were about a quarter too high, and absorption near the edge was often only half the measured."}, "notes": ["The onsets share the error of HSE06's gap. In our tests on nine compounds of Cu with an early transition metal, HSE06 was usually too wide, by 0.3 eV on average, and in two such oxides of Ag it was within 0.25.", "Coordinates of k are in the reciprocal axes of the conventional cell.", "The remaining notes are on the crystal's structure and ground state.", "r²SCAN+rVV10 puts Cu's and Ag's filled d levels too high, so such a compound's gap is typically 0.6 to 1.1 eV too narrow, and can close."], "values": {"refractive_index_at_long_wavelengths": 2.18, "electronic_permittivity": 4.74, "refractive_index_at_589_nm": 2.32, "refractive_index_at_589_nm_by_polarisation": {"along a": 2.48, "along b": 2.25, "along c": 2.2}, "birefringence_at_long_wavelengths": 0.224, "birefringence_at_589_nm": 0.278, "abbe_number": 9.7, "onset_of_direct_absorption_at_1_per_μm_eV": 3.05, "onset_above_band_gap_eV": 0.39, "onset_of_direct_absorption_at_10_per_μm_eV": 3.38, "direct_absorption_at_589_nm_per_μm": 0, "efficiency_of_an_ideal_solar_cell_0.5_μm_thick_by_direct_absorption_percent": 3.4}, "structure": {"origin_choice": 2, "cell": {"a": 5.581, "b": 14.055, "c": 24.314}, "sites": [["Cs", "16g", 0.125, 0.125, 0.3008], ["Cu", "8a", 0.125, 0.125, 0.125], ["Nb", "8b", 0.125, 0.125, 0.625], ["S", "32h", 0.1212, 0.281, 0.8227]], "relaxed_in": "r²SCAN+rVV10", "starting_structure": "a calculated one from the Alexandria database"}, "ground_state": {"method": "r²SCAN+rVV10", "program": "dft", "energy_above_hull_meV_per_atom": 0, "magnetic_order": "none"}, "notes_on_the_results": {"notes": ["Every transition is moved up by 0.77 eV, which makes the least direct gap 3.05 eV, as in HSE06. The band gap in HSE06 is 2.66 eV, and without phonons nothing is absorbed between the two.", "The transition across r²SCAN+rVV10's least direct gap, at a point near k = (0.53, 0, 0), is weak: its Kane energy 2|p|²/m is 0.42 eV, as a mean over polarisations (0.00 along a, 1.3 along b and 0.00 along c). The first transition at that point whose mean Kane energy is 1 eV or more lies 2.25 eV higher.", "Some polarisation reaches 1 per μm at 3.05 eV, and at 3.25 eV all of them do, a spread of 0.20 eV. By axis, it is first reached at 3.25 eV along a, 3.05 eV along b and 3.13 eV along c.", "Up to 10 eV, the mean ε₂, smoothed by 0.1 eV, has peaks of 4.6 at 3.9 eV, 5.7 at 6.4 eV, 4.8 at 7.2 eV and 3.9 at 9.3 eV.", "Sunlight (AM1.5G) offers 4.4 mA/cm² above the band gap of 2.66 eV, of which a film 500 nm thick on a mirror, with no reflection at its front, absorbs 1.6 by direct transitions. With only the radiative loss of a perfect absorber with that gap, a film's efficiency would be 3.4%. With so indirect a gap a real film also absorbs with a phonon's help, as silicon does, and could be far more efficient."]}, "run_times": {"this_property": ["HSE06 single point with band energies (16 atoms, 30 k-points, bands at 5 k-points): 26 s on 32 vCPUs (Intel Xeon).", "r²SCAN+rVV10 single point with independent-particle optics (16 atoms, 40 k-points, 168 bands, k·p interpolation between the k-points): 2.1 min on 4 vCPUs (Intel Xeon).", "r²SCAN+rVV10 single point with independent-particle optics (16 atoms, 40 k-points, 1 k-point for the optics, 41 empty bands): 54 s on 4 vCPUs (Intel Xeon).", "Together these used 26 vCPU-minutes."]}}